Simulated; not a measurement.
{"formula": "Al2GeO5", "space_group": "P-1", "property": "point defect", "of": {"defect": "interstitial Ge"}, "method": {"name": "r²SCAN supercell at one k-point, searched from several starting structures in PBEsol, relaxed in VASP, given its energies by single points in our DFT code, corrected for its size, and set against HSE06's band edges", "program": "VASP 6.6.1 for the supercells' structures, with our DFT code for their energies, our DFT code for the band edges and the permittivity, and pydefect 0.10.1 for the correction", "known_error": "This sort of defect wasn't checked systematically, but donors' levels deeper than 0.1 eV were 0.4 eV from measured ones on average, and anion vacancies' 0.6 eV; formation energies were 0.5 eV off for Schottky and Frenkel pairs, nearly all in halides, and a like calculation of neutral oxygen vacancies was 0.8 eV off. All those tests but the oxygen vacancies' had VASP's energies for the supercells, and not our DFT code's. The cells weren't relaxed again in our DFT code, which would usually change the energies only slightly. A capture's relaxation and emission peak are more sensitive to that."}, "notes": ["Charges from +4 to 0 were calculated, in a supercell of 96 atoms whose images lie 9.8 Å apart. There, at one mean-value k-point, away from Γ, VASP relaxed 19 defect structures with PBEsol, and then, with r²SCAN, the best at each charge that the defect held. A relaxation stops, often at its first step in the second functional, once it is predicted to gain under 4 meV more in the first or 8 meV in the second, and that gain is counted. One that runs out of steps may have up to 50 meV left. The size correction (after Kumagai and Oba) uses a static permittivity of 8.0 to 9.1 by axis.", "The remaining notes are on the crystal's structure and ground state.", "The gap in r²SCAN is typically 20 to 30% too narrow, by our tests."], "caution": "Some of these results are doubtful; see the notes after them.", "values": {"host_band_gap_eV": 6.04, "stable_charges": [4, 2, 0], "further_charges_may_be_stable": true, "transition_levels": [{"charges": "+4/+2", "above_valence_band_eV": 3.31, "below_conduction_band_eV": 2.72}, {"charges": "+2/0", "above_valence_band_eV": 4.62, "below_conduction_band_eV": 1.42}], "formation_energy_with_fermi_level_at_valence_band_top_eV": {"+4": -7.79, "+3": -4.27, "+2": -1.16, "+1": 3.52, "0": 8.08}, "formation_energy_with_fermi_level_in_mid_gap_eV": 4.29, "growth_for_these_energies": {"favours_the_defect": "most", "chemical_potentials_from_elements_at_0_K_eV": {"Ge": 0.0}, "in_equilibrium_with": ["elemental Ge"]}, "opposite_growth": {"chemical_potentials_from_elements_at_0_K_eV": {"Ge": -3.35}, "in_equilibrium_with": ["O₂ gas at 1000 K and 1 bar", "solid Al₂O₃ from the Materials Project"], "adds_to_formation_energy_eV": 3.35}, "capture_of_a_carrier": {"charge_before": 2, "captures": "hole", "zero_phonon_line_eV": 3.11, "relaxation_energy_eV": 1.46, "mean_phonon_energy_meV": 71, "huang_rhys_factor": 20.6, "classical_barrier_to_nonradiative_capture_eV": 0.47, "emission_peak_if_radiative_eV": 1.65, "emission_width_at_300_K_eV": 0.81}}, "structure": {"cell": {"a": 5.641, "b": 7.262, "c": 8.03, "alpha": 73.91, "beta": 89.86, "gamma": 78.86}, "sites": [["Al", "2i", 0.0446, 0.3177, 0.2971], ["Al", "2i", 0.1409, 0.9025, 0.3898], ["Al", "2i", 0.3392, 0.1078, 0.0885], ["Al", "2i", 0.4484, 0.7083, 0.6974], ["Ge", "2i", 0.2059, 0.7015, 0.066], ["Ge", "2i", 0.309, 0.2944, 0.6679], ["O", "2i", 0.048, 0.2918, 0.0597], ["O", "2i", 0.0583, 0.2833, 0.5475], ["O", "2i", 0.1367, 0.8826, 0.631], ["O", "2i", 0.1639, 0.8989, 0.159], ["O", "2i", 0.2519, 0.5117, 0.7326], ["O", "2i", 0.258, 0.4882, 0.2438], ["O", "2i", 0.3215, 0.1185, 0.3183], ["O", "2i", 0.3732, 0.1029, 0.8625], ["O", "2i", 0.4425, 0.7256, 0.4607], ["O", "2i", 0.4465, 0.7171, 0.9284]], "relaxed_in": "r²SCAN", "starting_structure": "a guess, made by putting other elements into another crystal's structure, and relaxing or resizing it with learned potentials"}, "ground_state": {"method": "r²SCAN", "program": "our DFT code", "energy_above_hull_meV_per_atom": 0, "magnetic_order": "none"}, "notes_on_the_results": {"notes": ["Aligned by the mean electrostatic potential, HSE06's valence-band top lies 0.91 eV below r²SCAN's, and its conduction-band bottom 0.26 eV above r²SCAN's, whose gap is 4.87 eV with the supercell's settings. Unless it is said below, a deep level stays put while those edges move, so its depth changes by that edge's shift.", "The formation energies and levels are from single points in our DFT code with r²SCAN, at the same k-point, on the structures that VASP relaxed: the perfect cell's and the defect's at charges of +4, +3, +2, +1 and 0. The elements' energies are our DFT code's too, as the chemical potentials are. The structures, the spins, the orbitals that decide which states count and the relaxation that follows a capture are VASP's. So are r²SCAN's own gap and band edges above, and the energy by which the perfect crystal traps a carrier, which therefore compares only roughly with the energies here.", "The level (+4/+2) takes more than one electron at once (negative U), and there the charge +3 lies 0.20 eV higher. The level (+2/0) takes more than one electron at once, but there the charge +1 lies 0.06 eV higher, so near that a negative U isn't shown.", "At a charge of +2, it has 5 O at 1.87 to 2.25 Å, and one Ge atom has moved 1.6 Å away from it. At a charge of +4, it has 6 O at 1.80 to 2.00 Å, and one Ge atom has moved 1.5 Å away from it. At a charge of 0, it has 4 O at 1.89 to 2.25 Å, and one Ge atom has moved 1.4 Å away from it.", "At a charge of +2 the defect can capture a hole from the valence-band top, which frees 3.11 eV. The atoms then move, by 2.0 amu^½ Å in mass-weighted distance, and give 1.46 eV to phonons, so the emission peaks at 1.65 eV. Of that relaxation, 0.44 eV is the correction for the cell's size, mostly for the ions' polarisation beyond it. The motion and its forces are only those within the cell. By the forces that set off that motion, the phonons' mean energy is 71 meV, and so the Huang–Rhys factor is 21. That makes the band 0.76 eV wide at half its height in the cold, and 0.81 eV at 300 K. The two states' parabolas cross 0.47 eV up, which is the classical barrier to capture without light. Any error in HSE06's gap passes into these energies. This capture is at the level (+3/+2), 3.11 eV above the valence-band top and 2.93 eV below the conduction-band bottom. That isn't among the levels above, since the state at a charge of +3 misses being stable by 0.20 eV where it comes nearest. In that state, with one unpaired electron and 43% of the atoms' spin on one Ge, it has 5 O at 1.82 to 2.10 Å, and one Ge atom has moved 1.6 Å away from it. Stiff modes rule the phonons' mean energy, so the Huang–Rhys factor is a lower bound. The hole is taken from its band's edge, though by this method it first traps itself in this crystal, by 0.68 eV, which would lower the zero-phonon line by as much. In our tests in GaN, this method's emission peaks were 0.15 to 0.9 eV too low.", "No run was made at a negative charge, since the search stops where PBEsol shows no level of the defect's own for more electrons, so such a state isn't ruled out.", "O₂ is taken as no richer than at 1000 K and 1 bar, and all else is at 0 K. With the Fermi level less than 1.95 eV above the valence-band top its energy is below zero, so it would form until it had pushed the Fermi level back.", "The size correction reaches 3.8 eV, so the energy at a charge of +4 and +3 is less sure. Each charge's spin was chosen at a k-point that splits degenerate levels, and in PBEsol unless another came close there, so a higher one may be the true one. Only its likeliest places were calculated, so a lower one may have been missed. Only the nearest neighbours are listed, so longer bonds may be left out. HSE06 often makes so wide a gap too narrow, by a few tenths of an eV or, in the widest, by over 2 eV, so levels may lie further from one edge or both than is given, and one just inside the true gap may be missed. The edges' error also passes into the formation energies of charged states, and of those with a shallow or localised carrier."]}, "run_times": {"this_property": ["Our DFT code, r²SCAN single point (32 atoms, 36 k-points): 13 s on 16 vCPUs (Intel Xeon).", "Our DFT code, HSE06 single point with band energies (32 atoms, 18 k-points, bands at 1 k-point): 76 s on 16 vCPUs (Intel Xeon).", "Our DFT code, r²SCAN single point with band energies (32 atoms, 60 k-points, bands at 4 k-points): 10 s on 16 vCPUs (Intel Xeon).", "Our DFT code, r²SCAN DFPT Γ-point phonons, permittivity and Born charges with their ground state (32 atoms, 36 k-points, further k-points of its own for the field's response): 1.8 min on 16 vCPUs (AMD EPYC).", "pydefect, finite-size charge corrections, 20 runs: 2 to 4 s each on 4 vCPUs (Intel Xeon), summing to 44 s.", "Our DFT code, r²SCAN single point, 6 runs (1 k-point): from 16 s (96 atoms) to 97 s (97 atoms, spin-polarised, charged cell) on 4 vCPUs (Intel Xeon), summing to 5.4 min.", "Its runs, timed or not, include those on the perfect crystal, and any on an element, but not those behind its hull of competing phases."]}}